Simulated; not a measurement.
{"material": "I4/mmm In(001) on I4₁/a BaAu₂O₄(100)", "family": "metals on semiconductors and insulators", "design": {"substrate": "BaAu2O4", "film": "In", "fit": 1}, "method": "One abrupt interface between two stoichiometric slabs in vacuum, at 0 K, with the film strained to the substrate. Indices are on the axes of each space group's standard setting. Each crystal was relaxed beforehand in r²SCAN+rVV10 in VASP. The learned potential PET-MAD ranked its faces and endings, and with D3 chose the arrangement, and but for magnetic metals and some other magnets set the film's thinning and inner displacements and each slab's far face, which DFT holds as they are. r²SCAN+rVV10 in our DFT code (PAW, 480 eV, dipole correction) relaxed up to 6 Å on each side of the interface, and the same atoms of each slab alone, for up to three pairs of endings. The values are those of the pair with the highest work of separation less the cost of its two cuts, which is the potential's less what the bare slabs gain in DFT. Band edges are those of the unstrained bulk crystals in HSE06, plus any spin–orbit shift from r²SCAN in VASP, lined up by the atoms' potentials in each slab's middle, and followed to the interface along any field there.", "check_against_measurements": {"summary": "The barriers were compared with published measurements on 249 pairs, whatever face was measured and with a pair's two barriers related by its measured gap, and were 0.45 eV off for electrons and 0.53 for holes (root mean square), with the largest misses on wide gaps. Their differences between two substrates under one metal beat predicting none, though for electrons only narrowly without the gaps of over 5 eV, but those between two metals on one substrate didn't: they were 0.44 eV off against 0.38, though 70% of those measured at 0.2 eV or more had the right sign. The works were compared with those of 62 pairs, mostly from liquid drops on ceramics or glass and then raised by 28% (the median by which the solid metals' calculated surface energies exceed their liquids' measured surface tensions), and were 0.76 J/m² too high on average, most of all on nitrides, SiC and diamond, and their differences were worse than predicting none (1.04 against 0.54 J/m²). The dipole is unchecked. Where two metals' barriers were calculated to differ by 0.65 eV or more, the measured difference was typically a third of that, so a ranking of metals is the calculation's, and may not hold in real contacts. The 25 electron barriers that were calculated at 0.6 eV or less, with 1.5 eV or more for holes, were 0.5 eV too low on average. About a fifth of the library was added after this comparison: most of its magnets, ordered alloys and semimetals, every crystal of over 24 atoms, and those with Pr, Nd or a noble gas. Eleven electron barriers with those metals, seven of them Cr's, were then 0.77 eV off, or 0.43 without Cr on BN, which was 2.2 eV too low. Three more were stopped unfinished.", "properties": {"electron barrier": {"bar": "missed, with an error in a change of substrate of 0.63 eV, against a bar of 0.40 and 1.31 for predicting no change", "least_change_taken_as_resolved": "0.65 eV"}, "hole barrier": {"bar": "missed, with an error in a change of substrate of 0.80 eV, against a bar of 0.40 and 1.71 for predicting no change", "least_change_taken_as_resolved": "0.8 eV"}}, "failed": {"a barrier's change between two metals on one substrate": "an error of 0.44 eV, against a bar of 0.40 and 0.38 for predicting no change", "work of separation": "an error in a change of 1.04 J/m², against a bar of 0.45 and 0.54 for predicting no change"}}, "warnings": ["Nothing tests how far the two crystals would react in time, or whether this interface could be grown. Other faces, endings or oxygen contents can give very different values."], "caution": "Some of these results are doubtful; see the notes after them.", "substrate": {"formula": "BaAu2O4", "space_group": "I4_1/a", "face": "(100)", "cells_in_the_ending": 1, "outer_planes_before_relaxing": "AuO₂, O₂ at 0.8 Å, Ba₂Au₂ at 1.7 Å, O₂ at 2.7 Å (the cut goes through a plane of Au₂O₄, and leaves it partly filled, with AuO₂)", "on_the_relaxed_bare_face": "each element's outermost atom lies at a depth of 0.0 Å for Au, 0.0 Å for O and 1.3 Å for Ba", "hse06_gap_eV": 3.01, "r2scan_rvv10_gap_without_spin_orbit_coupling_eV": 1.83, "spin_orbit_coupling_included": true, "bare_ionisation_energy_eV": 6.91, "bare_electron_affinity_eV": 3.9}, "film": {"formula": "In", "space_group": "I4/mmm", "face": "(001)", "cells_in_the_ending": 1, "outer_planes_before_relaxing": "In, In at 2.4 Å", "note": "The lattice lengths are the unstrained crystal's, and the bare levels the strained film's.", "bare_work_function_eV": 4.13}, "fit": "6 cells of In(001) on 1 of BaAu₂O₄(100), with [100] along [010], in 66.1 Å² and 114 atoms; the film is strained by +3.7% and −2.9% in the plane and −0.4% along its normal", "values": {"electron_barrier_eV": 0.22, "hole_barrier_eV": 2.78, "work_of_separation_J_per_m2": 2.83, "shortest_distance_across_A": 2.2, "interface_dipole_eV": 0.0}, "standard_errors": {"electron_barrier_eV": 0.16, "hole_barrier_eV": 0.16, "interface_dipole_eV": 0.16}, "definitions": {"electron_barrier_eV": "The substrate's conduction edge less the Fermi level.", "hole_barrier_eV": "The Fermi level less the substrate's valence edge.", "work_of_separation_J_per_m2": "The energy to part the interface into two relaxed slabs, with the film still strained.", "shortest_distance_across_A": "The shortest distance between an atom of the substrate and one of the film.", "interface_dipole_eV": "How far joining raises the film's levels against the substrate's, from where a common vacuum level puts them.", "standard_errors": "Rough allowances for tied endings, a field in a slab, charge in r²SCAN's bands or a semimetal's gap on the k-mesh. They aren't statistical, and leave out the method's own error."}, "search": ["the learned potential PET-MAD, with D3's dispersion, relaxed 30 placings of 3 pairs of endings, and has a work of separation of 2.83 J/m² for this one", "BaAu₂O₄ ends, before relaxing and in one cell of its face, in AuO₂, O₂ at 0.8 Å, Ba₂Au₂ at 1.7 Å, O₂ at 2.7 Å (the cut goes through a plane of Au₂O₄, and leaves it partly filled, with AuO₂)"], "other_endings": ["in the same DFT with BaAu₂O₄ ending in O, AuO₂ at 0.7 Å, O at 1.3 Å, Ba₂Au₂ at 2.3 Å (the cut goes through a plane of O₂, and leaves it partly filled, with O), which ranks 0.44 J/m² behind: electron barrier 1.19 eV, hole barrier 1.82 eV, dipole −1.38 eV and work of separation 2.47 J/m², with a bare ionisation energy of 7.32 eV for BaAu₂O₄ and In–O nearest across (its joined cell's furthest atom, of O, moved 2.16 Å; less sure, for a field in a slab, states deep in a bare slab's gap, a rearranged joined cell, a rearranged bare slab and the start of a reaction or of mixing)", "in the same DFT with BaAu₂O₄ ending in another arrangement of the same planes, which ranks 0.49 J/m² behind: electron barrier 0.81 eV, hole barrier 2.19 eV, dipole −0.62 eV and work of separation 2.37 J/m², with a bare ionisation energy of 6.94 eV for BaAu₂O₄ and In–O nearest across (its joined cell's furthest atom, of In, moved 1.91 Å; less sure, for a field in a slab, states deep in a bare slab's gap, a rearranged joined cell and the start of a reaction or of mixing)"], "bonding": "shortest distance across 2.20 Å (In–O, the film's atom first); contacts within 1.17 times their covalent radii and 0.7 Å of both atoms' shortest: In–O 15.1 per nm² at 2.20–2.38 Å, In–Au 6.1 per nm² at 2.76–2.93 Å", "structure": {"cell_A": [[6.426, 0.0, 0.0], [0.0, 10.284, 0.0], [0.0, 0.0, 43.2]], "symbols": "O O Au O O Ba Ba Au Au O O O O Au Au O O O O Ba Ba Au Au O O O O Au Au O O O O Ba Ba Au Au O O O O Au Au O O O O Ba Ba Au Au O O O O Au Au O O O O Ba Ba Au Au O O O O Au Au O O O O Ba Ba Au Au O O Au O O In In In In In In In In In In In In In In In In In In In In In In In In In In In In In In", "substrate_atoms": 84, "positions_from_the_learned_potential_A": [[4.45, 7.69, 6.52], [1.67, 10.25, 6.64], [6.34, 7.29, 6.61], [1.77, 7.36, 7.19], [4.47, 0.34, 7.24], [0.03, 1.73, 7.52], [3.27, 5.44, 8.0], [1.53, 9.11, 8.18], [4.47, 8.9, 8.13], [1.47, 0.51, 9.25], [4.62, 7.2, 9.24], [2.29, 3.1, 9.47], [5.47, 4.66, 9.49], [3.23, 1.34, 9.67], [6.41, 6.41, 9.69], [4.17, 9.87, 9.87], [0.97, 8.14, 9.88], [4.98, 2.15, 10.19], [1.74, 5.59, 10.23], [3.17, 7.73, 11.32], [6.38, 0.01, 11.3], [4.84, 3.86, 11.21], [1.61, 3.85, 11.21], [4.71, 5.62, 12.2], [1.49, 2.09, 12.2], [5.48, 8.19, 12.74], [2.27, 9.8, 12.74], [0.0, 6.43, 12.86], [3.21, 1.29, 12.86], [0.95, 4.66, 12.97], [4.16, 3.05, 12.97], [1.72, 7.23, 13.52], [4.93, 0.48, 13.52], [6.43, 2.57, 14.46], [3.21, 5.14, 14.46], [1.61, 9.0, 14.46], [4.82, 9.0, 14.46], [1.49, 0.48, 15.41], [4.71, 7.23, 15.41], [2.27, 3.05, 15.96], [5.48, 4.66, 15.96], [3.21, 1.29, 16.07], [0.0, 6.43, 16.07], [4.16, 9.8, 16.18], [0.95, 8.19, 16.18], [4.93, 2.09, 16.73], [1.72, 5.62, 16.73], [3.21, 7.71, 17.68], [0.0, 0.0, 17.68], [4.82, 3.86, 17.68], [1.61, 3.86, 17.68], [4.71, 5.62, 18.62], [1.49, 2.09, 18.62], [5.48, 8.19, 19.17], [2.27, 9.8, 19.17], [0.0, 6.43, 19.28], [3.21, 1.29, 19.28], [0.95, 4.66, 19.4], [4.16, 3.05, 19.4], [1.72, 7.23, 19.94], [4.93, 0.48, 19.94], [0.0, 2.59, 20.81], [3.21, 5.1, 20.79], [1.63, 9.0, 20.89], [4.84, 9.0, 20.88], [1.52, 0.47, 21.89], [4.73, 7.22, 21.83], [2.24, 3.01, 22.41], [5.43, 4.69, 22.4], [3.24, 1.28, 22.54], [0.01, 6.42, 22.52], [4.23, 9.81, 22.65], [0.96, 8.2, 22.65], [4.96, 2.09, 23.2], [1.74, 5.61, 23.14], [3.25, 7.6, 23.87], [0.03, 0.12, 23.99], [4.87, 3.87, 24.14], [1.66, 3.86, 24.13], [4.6, 5.61, 25.2], [1.46, 2.15, 25.26], [4.59, 9.14, 26.72], [1.19, 4.78, 25.89], [4.45, 3.03, 25.97], [3.57, 7.47, 36.68], [5.18, 5.75, 34.33], [3.57, 7.47, 31.99], [5.69, 5.23, 29.12], [3.31, 4.82, 26.88], [3.57, 4.04, 36.68], [5.18, 2.32, 34.33], [3.57, 4.04, 31.99], [5.37, 2.17, 29.71], [3.18, 1.24, 26.39], [3.57, 0.61, 36.68], [5.18, 9.18, 34.33], [3.57, 0.61, 31.99], [5.11, 8.26, 29.41], [2.27, 7.85, 27.38], [0.36, 7.47, 36.68], [1.97, 5.75, 34.33], [0.36, 7.47, 31.99], [2.3, 5.7, 29.65], [6.21, 6.65, 26.28], [0.36, 4.04, 36.68], [1.97, 2.32, 34.33], [0.36, 4.04, 31.99], [2.33, 2.4, 29.31], [0.14, 3.07, 26.9], [0.36, 0.61, 36.68], [1.97, 9.18, 34.33], [0.36, 0.61, 31.99], [2.02, 9.25, 29.98], [0.37, 0.15, 27.81]], "relaxed_positions_A": [[4.45, 7.69, 6.52], [1.67, 10.25, 6.64], [6.34, 7.29, 6.61], [1.77, 7.36, 7.19], [4.47, 0.34, 7.24], [0.03, 1.73, 7.52], [3.27, 5.44, 8.0], [1.53, 9.11, 8.18], [4.47, 8.9, 8.13], [1.47, 0.51, 9.25], [4.62, 7.2, 9.24], [2.29, 3.1, 9.47], [5.47, 4.66, 9.49], [3.23, 1.34, 9.67], [6.41, 6.41, 9.69], [4.17, 9.87, 9.87], [0.97, 8.14, 9.88], [4.98, 2.15, 10.19], [1.74, 5.59, 10.23], [3.17, 7.73, 11.32], [6.38, 0.01, 11.3], [4.84, 3.86, 11.21], [1.61, 3.85, 11.21], [4.71, 5.62, 12.2], [1.49, 2.09, 12.2], [5.48, 8.19, 12.74], [2.27, 9.8, 12.74], [0.0, 6.43, 12.86], [3.21, 1.29, 12.86], [0.95, 4.66, 12.97], [4.16, 3.05, 12.97], [1.72, 7.23, 13.52], [4.93, 0.48, 13.52], [6.43, 2.57, 14.46], [3.21, 5.14, 14.46], [1.61, 9.0, 14.46], [4.82, 9.0, 14.46], [1.49, 0.48, 15.41], [4.71, 7.23, 15.41], [2.27, 3.05, 15.96], [5.48, 4.66, 15.96], [3.21, 1.29, 16.07], [0.0, 6.43, 16.07], [4.16, 9.8, 16.18], [0.95, 8.19, 16.18], [4.93, 2.09, 16.73], [1.72, 5.62, 16.73], [3.21, 7.71, 17.68], [0.0, 0.0, 17.68], [4.82, 3.86, 17.68], [1.61, 3.86, 17.68], [4.71, 5.62, 18.62], [1.49, 2.09, 18.62], [5.48, 8.19, 19.17], [2.27, 9.8, 19.17], [0.0, 6.43, 19.28], [3.21, 1.29, 19.28], [0.95, 4.66, 19.4], [4.16, 3.05, 19.4], [1.72, 7.23, 19.94], [4.93, 0.48, 19.94], [-0.0, 2.6, 20.84], [3.21, 5.1, 20.83], [1.61, 9.0, 20.88], [4.83, 9.0, 20.88], [1.51, 0.47, 21.84], [4.72, 7.23, 21.8], [2.25, 3.0, 22.39], [5.45, 4.7, 22.37], [3.23, 1.27, 22.51], [0.0, 6.43, 22.5], [4.21, 9.79, 22.63], [0.95, 8.22, 22.63], [4.95, 2.08, 23.16], [1.72, 5.61, 23.12], [3.23, 7.59, 23.88], [0.03, 0.14, 23.97], [4.85, 3.88, 24.13], [1.64, 3.84, 24.13], [4.58, 5.62, 25.21], [1.47, 2.13, 25.25], [4.64, 9.13, 26.63], [1.16, 4.73, 25.91], [4.44, 3.03, 25.99], [3.51, 7.48, 36.7], [5.12, 5.76, 34.35], [3.51, 7.48, 32.0], [5.68, 5.32, 29.23], [3.3, 4.81, 26.86], [3.51, 4.05, 36.7], [5.12, 2.33, 34.35], [3.51, 4.05, 32.0], [5.47, 2.2, 29.66], [3.18, 1.24, 26.4], [3.51, 0.62, 36.7], [5.12, 9.19, 34.35], [3.51, 0.62, 32.0], [5.05, 8.37, 29.43], [2.32, 7.83, 27.37], [0.3, 7.48, 36.7], [1.9, 5.76, 34.35], [0.3, 7.48, 32.0], [2.34, 5.66, 29.62], [6.18, 6.6, 26.35], [0.3, 4.05, 36.7], [1.9, 2.33, 34.35], [0.3, 4.05, 32.0], [2.43, 2.39, 29.33], [0.13, 3.03, 26.88], [0.3, 0.62, 36.7], [1.9, 9.19, 34.35], [0.3, 0.62, 32.0], [1.95, 9.21, 29.98], [0.41, 0.1, 27.73]], "largest_force_eV_per_A": 0.026}, "notes_on_the_results": {"known_limit": "Against measurements of liquid metals on crystals with a gap, this method's works of separation did worse than predicting no change. They are those of ideal, clean faces, and can be many times the measured ones, above all on diamond, SiC and nitrides. Our DFT code often warns that a k-mesh, which is shifted off Γ, lacks the crystal's symmetry. For 107 bulk crystals with that warning, the HSE06 gaps were within 0.1 eV of VASP's. Its effect on the slabs is untested. ", "warnings": ["The slab of BaAu₂O₄ carries a field, by which its levels are put 1.09 eV lower at the interface than in its middle. The values are less sure for that.", "Alone, the slab of BaAu₂O₄ has states deep in its gap, as a face that isn't fully reconstructed does. Its bare levels, the dipole and the work may therefore be far from a real surface's, and so may the line-up where the crystals hardly bond.", "The joined cell has rearranged, moving an atom of Au in BaAu₂O₄ by 3.0 Å and an atom of In in In by 3.3 Å, and another search could end elsewhere.", "The crystals have begun to react or mix, and the values include that. These atoms have lost at least half of their shortest bonds to their own crystal, and are bonded to the other: 2 O of BaAu₂O₄ (from Au to In) and 1 Au of BaAu₂O₄ (from O to In).", "Alone, the slab of BaAu₂O₄ has rearranged, moving an atom of O by 1.2 Å. Its bare levels are that slab's, and the work is measured against it.", "The calculated cell of In differs in shape from its measured one by over 5%, so the fit and the strains may not be the real crystal's.", "In the joined cell, through much of the slab of In, some distances between neighbours have changed by about 0.5 Å beyond any strain, so it may no longer have the structure that is named."]}, "run_times": ["structure search with the learned potential PET-MAD and D3 (114 atoms): 459 s on 16 vCPUs (AMD EPYC).", "r²SCAN+rVV10 potentials and edges of a bulk crystal in our DFT code (14 atoms): 7 s on 16 vCPUs (AMD EPYC).", "HSE06 band edges of a bulk crystal in our DFT code (14 atoms): 18 s on 16 vCPUs (Intel Xeon).", "r²SCAN+rVV10 relaxation of a slab in our DFT code, 7 runs (30 to 114 atoms): 34 to 440 s each on 16 vCPUs (AMD EPYC, Intel Xeon).", "r²SCAN+rVV10 single point of a slab in our DFT code, 7 runs (30 to 114 atoms): 23 to 447 s each on 16 vCPUs (AMD EPYC, Intel Xeon)."]}